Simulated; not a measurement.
{"formula": "Tb3WO6(BO3)", "space_group": "P6_3", "property": "point defect", "of": {"defect": "N on O's site", "site": ["O", "6c", 0.1337, 0.619, 0.2245]}, "method": {"name": "HSE06 supercell at one k-point, with the atoms held where r²SCAN left them after a search in PBEsol, and corrected for its size", "program": "VASP 6.6.1, with our DFT code for the band gap and the permittivities, and pydefect 0.10.1 for the correction"}, "notes": ["A real Tb ion may take a hole itself, and turn tetravalent, so a state or level that has holes on other atoms may not be real.", "Only the nearest neighbours are listed, so longer bonds may be left out.", "The remaining notes are on the crystal's structure and ground state.", "Tb is calculated as trivalent, with its 4f electrons held in the core, so their moment and levels are left out. Its PAW file is pslibrary's, regenerated with an added f projector that was set by agreement with VASP.", "Tb's filled 4f level can really lie above the anions' bands, and narrow the gap greatly.", "The gap in r²SCAN is usually too narrow, unless a real 4f level lies inside it.", "The ground state's values with spin–orbit coupling are our DFT code's without it, plus the changes that VASP finds in r²SCAN, since our DFT code can't add it with our PAW files that hold 4f electrons in the core."], "caution": "Some of these results are doubtful; see the notes after them.", "structure": {"cell": {"a": 8.478, "c": 5.363}, "sites": [["Tb", "6c", 0.0833, 0.358, 0], ["W", "2b", "1/3", "2/3", 0.458], ["B", "2a", 0, 0, 0.3368], ["O", "6c", 0.0523, 0.181, 0.3462], ["O", "6c", 0.1337, 0.619, 0.2245], ["O", "6c", 0.1977, 0.7315, 0.6653]], "relaxed_in": "r²SCAN", "starting_structure": "a calculated one from the Materials Project"}, "values": {"host_band_gap_eV": 4.86, "stable_charges": [3, 2, 1, -1], "further_charges_may_be_stable": true, "transition_levels": [{"charges": "+3/+2", "above_valence_band_eV": 0.53, "below_conduction_band_eV": 4.33}, {"charges": "+2/+1", "above_valence_band_eV": 1.86, "below_conduction_band_eV": 3.0}, {"charges": "+1/-1", "above_valence_band_eV": 1.99, "below_conduction_band_eV": 2.87}]}, "ground_state": {"method": "r²SCAN", "program": "our DFT code", "energy_above_hull_meV_per_atom": 3, "magnetic_order_without_4f_moments": "none"}, "notes_on_the_results": {"notes": ["Charges from +3 to −1 were calculated, in a supercell of 84 atoms whose images lie 10.0 Å apart. There, at one mean-value k-point, away from Γ, VASP relaxed 17 defect structures with PBEsol, and then, with r²SCAN, the best at each charge that the defect held. A relaxation stops, often at its first step in the second functional, once it is predicted to gain under 4 meV more in the first or 8 meV in the second, and that gain is counted. One that runs out of steps may have up to 50 meV left. The size correction (after Kumagai and Oba) uses a static permittivity of 14.2 to 15.8 by axis. Of three sites it is on the one that is lowest at a charge of −1, by 0.16 and 0.56 eV in PBEsol. Its other charges were started only there, and on another site its levels may differ.", "VASP then ran HSE06 on five of the defect's structures and on the perfect cell, with the atoms held. Those are the states that were stable in r²SCAN or might become so, and the hybrid hasn't tested any other charge. The valence-band top is the perfect cell's highest level, moved by r²SCAN's step from its k-point to the true top, and the gap of 4.9 eV is HSE06's by our DFT code. These values leave out spin–orbit coupling, which narrows the ground state's gap by 0.06 eV. The 4f electrons of Tb are held in the core, so any band edge, level or trapping that they would bring is left out.", "As the Fermi level rises through the gap, the defect's charge goes from +3 to +2, then +1, then −1. (+3/+2) lies 0.53 eV above the valence-band top and 4.33 eV below the conduction-band bottom. (+2/+1) lies 1.86 eV above the valence-band top and 3.00 eV below the conduction-band bottom. (+1/−1) lies 1.99 eV above the valence-band top and 2.87 eV below the conduction-band bottom. It takes more than one electron at once, but there the charge 0 lies 0.08 eV higher, so near that a negative U isn't shown.", "Counting from the valence-band top, the study from r²SCAN's energies, in the same gap, has (+3/+2) at 0.56 eV; (+2/+1) at 1.73 eV; (+1/0) at 1.84 eV; (0/−1) at 1.97 eV.", "At a charge of −1, it has 1 W at 1.85 Å and 3 Tb at 2.38 to 2.48 Å, where O had 1 W at 1.98 Å and 3 Tb at 2.36 to 2.50 Å. At a charge of +1, it has 1 O at 1.57 Å, 1 W at 1.92 Å and 2 Tb at 2.39 to 2.62 Å, where O had 1 W at 1.98 Å and 3 Tb at 2.36 to 2.50 Å (of which 1 Tb is now 2.87 Å away), and lies 0.5 Å off the site. At a charge of +2, with one unpaired electron and 62% of the atoms' spin on one N, it has 1 O at 1.39 Å, 1 W at 2.06 Å and 1 Tb at 2.41 Å, where O had 1 W at 1.98 Å and 3 Tb at 2.36 to 2.50 Å (of which 2 Tb are now 2.67 to 3.14 Å away), and lies 0.7 Å off the site. At a charge of +3, it has 1 O at 1.27 Å, 1 W at 2.05 Å and 1 Tb at 2.42 Å, where O had 1 W at 1.98 Å and 3 Tb at 2.36 to 2.50 Å (of which 2 Tb are now 3.01 to 3.23 Å away), and lies 1.0 Å off the site.", "At a charge of +3, HSE06 leaves a force of 1.3 eV/Å, net of any in the perfect cell, on an atom, so that state might gain up to some tenths of an eV by relaxing.", "In the study in r²SCAN, the last hole at a charge of +3 is bound hardly more deeply, if at all, than one that traps itself in the perfect crystal, which gains 0.75 eV with its self-interaction avoided. So it may belong or pass to the host, and that charge may not be stable. In such a compound of W, HSE06's gap may be too wide as well as too narrow, and the levels' depths err with it."], "on_the_method": {"known_error": "Only two deep acceptors' levels were checked, which were 0.06 and 0.13 eV deeper than measured."}}, "run_times": {"this_property": ["Our DFT code, r²SCAN single point (28 atoms, 45 k-points): 21 s on 4 vCPUs (AMD EPYC).", "Our DFT code, HSE06 single point with band energies (28 atoms, 36 k-points, bands at 2 k-points): 3.3 min on 16 vCPUs (Intel Xeon).", "Our DFT code, r²SCAN single point with band energies (28 atoms, 96 k-points, bands at 4 k-points): 22 s on 4 vCPUs (Intel Xeon).", "Our DFT code, r²SCAN DFPT Γ-point phonons, permittivity and Born charges with their ground state (28 atoms, 45 k-points): 39 min on 4 vCPUs (AMD EPYC 9R45).", "pydefect, finite-size charge corrections, 22 runs: 2 to 4 s each on 4 vCPUs, summing to 56 s.", "Its runs, timed or not, include those on the perfect crystal, and the semilocal search for the defect's structures."]}}